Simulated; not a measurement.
{"formula": "Cr2O3F", "space_group": "Imma", "property": "relaxed structure and formation energy", "method": {"name": "r²SCAN+U (U = 1 eV on Cr)", "program": "dft", "known_error": "On oxides and halides with a U in our tests, it missed measured formation enthalpies by 0.03 eV per atom and volumes by 1% on average. Its competing phases and elements may have used any of our builds. Put on one zero, their energies agreed within 0.13 meV per atom in nine of ten, but about one magnetic run in fifty ended in another state."}, "notes": ["A learned potential took the relaxation's first steps, and DFT finished it. No distortion of lower symmetry was looked for, except any that an order of spins or orbitals brings, so the crystal may be unstable against one.", "The hull is built from a list of measured and predicted phases of these elements, in the same method. Most of those were relaxed by a learned potential and then loosely by DFT, which in a few left the potential's cell as it was.", "The energies of the metals with a U, and of O₂, F₂ and Cl₂, each have a shift that is fitted to measured formation enthalpies.", "In our tests on fluorides of Cr and Co, the method favoured the metal's higher valence by about 0.2 eV per metal atom, which bears on the energy above the hull.", "The states at the Fermi level are averaged over about 0.1 eV.", "A label such as Cr1 counts that element's sites, in the structure's order.", "The formation energy is relative to Cr's fitted energy, O₂'s fitted energy and F₂'s fitted energy.", "r²SCAN+U can choose the wrong magnetic order, or give one to a crystal that really has none."], "caution": "Some of these results are doubtful; see the notes after them.", "structure": {"cell": {"a": 5.876, "b": 6.25, "c": 6.543}, "sites": [["Cr", "4c", 0.25, 0.25, 0.25], ["Cr", "4e", 0, 0.25, 0.7174], ["O", "4e", 0, 0.25, 0.4381], ["O", "8g", 0.25, 0.5555, 0.25], ["F", "4e", 0, 0.25, 0.05]], "relaxed_in": "r²SCAN+U (U = 1 eV on Cr)", "before_relaxation": {"source": "a calculated one from the Alexandria database", "space_group": "Imma", "cell": {"a": 5.995, "b": 6.369, "c": 6.682}, "sites": [["Cr", "4c", 0.25, 0.25, 0.25], ["Cr", "4e", 0, 0.25, 0.7175], ["O", "4e", 0, 0.25, 0.4372], ["O", "8g", 0.25, 0.5562, 0.25], ["F", "4e", 0, 0.25, 0.05]]}}, "values": {"formation_energy_eV_per_atom": -2.346, "energy_above_hull_meV_per_atom": 29, "band_gap_eV": 0.0, "states_at_fermi_level_per_eV_per_atom": 0.29, "unenhanced_sommerfeld_coefficient_mJ_per_K2_per_mol_of_atoms": 0.68, "density_g_per_cm3": 4.73, "volume_Å3_per_atom": 10.01, "magnetic_order": "ferromagnetic", "kind_of_order_is_decided_in_this_method": true, "net_moment_μB_per_formula_unit": 5.0, "dimensions_of_bonding": 3, "is_polar": false, "nearest_neighbours_Å": {"Cr–O": 1.83, "Cr–F": 1.97}, "neighbours": {"Cr1": "4 O (2 at 1.91 and 2 at 1.92 Å) and 2 F at 1.97 Å [CrO₄F₂ octahedron, angles 82 to 98°]", "Cr2": "5 O (1 at 1.83 and 4 at 1.92 Å) and 1 F at 2.18 Å [CrO₅F octahedron, uneven bonds, angles 79 to 100°]", "O1": "3 Cr (1 at 1.83 and 2 at 1.92 Å)", "O2": "3 Cr (1 at 1.91 and 2 at 1.92 Å)", "F": "3 Cr (2 at 1.97 and 1 at 2.18 Å)"}, "shortest_distances_of_other_pairs_Å": {"Cr–Cr": 2.94}, "lowest_mixture_of_other_formulas": [{"formula": "CrO2", "space_group": "P4_2/mnm", "share_of_atoms": 0.5, "formation_energy_eV_per_atom": -2.077, "structure_is_from": "the Materials Project"}, {"formula": "Cr2O3", "space_group": "R-3c", "share_of_atoms": 0.278, "formation_energy_eV_per_atom": -2.375, "structure_is_from": "the Materials Project"}, {"formula": "CrF3", "space_group": "R-3c", "share_of_atoms": 0.222, "formation_energy_eV_per_atom": -3.044, "structure_is_from": "the Materials Project"}], "energy_above_that_mixture_meV_per_atom": 29}, "notes_on_the_results": {"notes": ["Through its 4 O and 2 F, Cr1 shares edges with 2 Cr, and corners with 8 Cr (Cr–O/F–Cr 129 to 132°). Through its 5 O and 1 F, Cr2 shares edges with 2 Cr, and corners with 8 Cr (Cr–O/F–Cr 129 to 132°).", "Another structure of this formula, one built by analogy in space group C2, lies 4 meV per atom below the crystal, which counts as a tie, and has nearly the same volume.", "The relaxed crystal is itself among the listed phases, one built by analogy.", "Occupations of the d shells' natural orbitals, out of 1 for each spin, with U = 1 eV on Cr: Cr1, majority 0.98, 0.94, 0.87, 0.38, 0.26 and minority 0.28, 0.20, 0.12, 0.10, 0.07; Cr2, majority 0.97, 0.88, 0.77, 0.37, 0.36 and minority 0.29, 0.24, 0.13 × 2, 0.09.", "The electrons with a U may settle in several states, and this is the lowest that a search found in this cell.", "It has no gap, as the valence and conduction bands overlap, by at least 0.54 eV.", "The crystal comes out as a metal with its U, which suits insulators: a U favours moments, and an order of charges or orbitals that would open a gap can be missed."]}, "run_times": {"relaxation_and_ground_state": ["The learned potential PET-OMat, first guess at the structure, which DFT may not use (12 atoms): 8 s on 4 vCPUs (AMD EPYC).", "r²SCAN+U single point, 18 runs (12 atoms): from 5 s (72 k-points, spin-polarised) to 16 s (256 k-points, spin-polarised, light settings) on 4 vCPUs (AMD EPYC), summing to 2.9 min.", "r²SCAN+U single point, 15 runs (spin-polarised): from 8 s to 58 s (both of those: 24 atoms, 108 k-points, light settings) on 16 vCPUs, summing to 4.2 min.", "r²SCAN+U search for the lowest filling of the orbitals, 2 runs (12 atoms, 3×3×3 k-mesh, spin-polarised, light settings): 6 to 15 s each on 4 vCPUs (AMD EPYC).", "r²SCAN+U relaxation, 7 runs (spin-polarised): from 15 s (24 atoms, 96 k-points, 6 steps) to 4.0 min (24 atoms, 192 k-points, 7 steps) on 16 vCPUs, summing to 6.2 min.", "r²SCAN+U single point with band energies, 6 runs (12 atoms, 9×9×9 k-mesh, spin-polarised): from 11 s (bands at 15 k-points) to 64 s (bands at 457 k-points) on 16 vCPUs, summing to 2.6 min.", "Together these used 3.7 vCPU-hours."]}}